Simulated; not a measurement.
{"formula": "MoTeS", "space_group": "P6_3mc", "property": "electric field gradients and quadrupole couplings", "method": {"name": "r²SCAN+rVV10", "program": "dft", "known_error": "In our tests on 74 crystals, 83 quadrupole couplings of various elements lay typically 10% from the measured ones, and within 25% four times in five, though small ones can be far off."}, "notes": ["The gradients are for atoms at rest. Vzz is the tensor's principal value of largest size. A coupling is the size of eQVzz/h, for the isotope's tabulated quadrupole moment Q (Stone, IAEA, INDC(NDS)-0833, 2021).", "Spin–orbit coupling is left out, which can move the gradients at and beside Te. In our tests it moved some heavy elements' by next to nothing, and Bi's in Bi₂Se₃ by over half.", "The remaining notes are on the crystal's structure and ground state.", "Without spin–orbit coupling, a narrow gap in r²SCAN+rVV10 of a compound of Sb, Te, Hg or Tl can be too wide as well as too narrow."], "values": {"sites": {"Mo": {"Vzz_1e21_V_per_m2": -6.03, "asymmetry": 0.0, "isotope": "95Mo", "quadrupole_coupling_size_MHz": 3.21, "highest_NQR_line_MHz": 0.962}, "Te": {"Vzz_1e21_V_per_m2": -22.4, "asymmetry": 0.0}, "S": {"Vzz_1e21_V_per_m2": -4.77, "asymmetry": 0.0, "Vzz_axis": "along c", "isotope": "33S", "quadrupole_coupling_size_MHz": 8.0, "highest_NQR_line_MHz": 4.0}}}, "structure": {"cell": {"a": 3.352, "c": 13.166}, "sites": [["Mo", "2b", "1/3", "2/3", 0], ["Te", "2b", "1/3", "2/3", 0.3559], ["S", "2b", "1/3", "2/3", 0.6113]], "relaxed_in": "r²SCAN+rVV10", "starting_structure": "a calculated one from the Open Quantum Materials Database"}, "ground_state": {"method": "r²SCAN+rVV10", "program": "dft", "energy_above_hull_meV_per_atom": 55, "magnetic_order": "none"}, "notes_on_the_results": {"notes": ["By Löwdin's projections, S's p orbital along the axis of Vzz holds 1.57 electrons, and the two across it 1.42 each on average. These counts move charge from anions to cations, so they compare only between sites with like neighbours, and to about 0.03 electron. In our tests an imbalance of under 0.2 electron followed the gradient poorly."]}, "run_times": {"this_property": ["r²SCAN+rVV10 single point with electric field gradients (6 atoms, 363 k-points): 12 s on 4 vCPUs (AMD EPYC).", "r²SCAN+rVV10 single point (6 atoms, 363 k-points): 16 s on 4 vCPUs (AMD EPYC).", "Together these used 1.9 vCPU-minutes."]}}